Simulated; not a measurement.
{"formula": "ScZrAu2Ga2", "space_group": "P-6m2", "property": "optical response and colour of a metal", "method": {"name": "r²SCAN", "program": "dft", "known_error": "In our tests on 21 metals, its reflectance near 633 nm missed the measured one by 4 percentage points in the median, but by 19 to 28 in copper, TiN and AuAl₂, and in an earlier test by 38 in VN."}, "notes": ["The spectrum is that of independent particles, without local fields or spin–orbit coupling. The free electrons' damping isn't calculated, but taken as 0.1 eV. The transitions between bands are smeared by 0.1 eV, and their lifetimes, which would smooth peaks and dips, are left out.", "A reflectance is a flat surface's at normal incidence, and the colour is that of its mirror reflection in daylight. They and ε are means over polarisations. The film is free-standing and has that mean ε, and the sunlight is AM1.5G. The sphere is far smaller than the wavelength, and a value for a range is a mean over photon energy. The dip is the lowest clear local minimum from 390 to 750 nm, and its place is only rough.", "r²SCAN puts the filled d bands of Au too high, so any transitions from them begin too low, in a true metal by some tenths of an eV.", "The lowest plasmon is taken as the first energy at which ε₁ rises through zero with an ε₂ under 2, or under 5 if that zero is sharp. The strongest peak of energy loss can lie far higher. Over 8 eV ε₁ often grazes zero, so the plasmon can be many eV wide, and another zero could have counted. Its energy hasn't been tested against measurement."], "structure": {"cell": {"a": 4.368, "c": 6.674}, "sites": [["Sc", "1a", 0, 0, 0], ["Zr", "1b", 0, 0, 0.5], ["Au", "2h", "1/3", "2/3", 0.2239], ["Ga", "2i", "2/3", "1/3", 0.2874]], "relaxed_in": "r²SCAN", "starting_structure": "a calculated one from the Open Quantum Materials Database"}, "values": {"unscreened_plasma_energy_of_free_electrons_eV": 3.13, "least_unscreened_plasma_energy_over_polarisations_eV": 2.92, "polarisation_of_plasmon_and_onset": "along c", "lowest_plasmon_eV": 13.24, "interband_onset_eV": null, "reflectance_percent": {"450 nm": 48, "550 nm": 52, "633 nm": 54, "650 nm": 55}, "permittivity_at_633_nm": {"ε1": 4.4, "ε2": 25}, "dip_in_reflectance": {"wavelength_nm": 400, "reflectance_percent": 43}, "interband_ε2": {"0.5 eV": 29, "0.75 eV": 31, "1 eV": 26, "1.25 eV": 15, "1.5 eV": 18, "2 eV": 24, "3 eV": 13, "5 eV": 9.7}, "colour_CIELAB": {"L*": 77, "a*": 1, "b*": 5, "C*": 5}, "sunlight_absorbed_by_an_opaque_piece_percent": 48, "daylight_through_a_10_nm_film_percent": 22, "width_of_hyperbolic_range_eV": 0.0, "absorption_of_a_small_sphere_in_water_um2_per_um3": {"400 to 700 nm": 14, "700 to 1350 nm": 4.9}, "mean_interband_ε2_from_800_to_2500_nm": 24}, "ground_state": {"method": "r²SCAN", "program": "dft", "energy_above_hull_meV_per_atom": 22, "magnetic_order": "none"}, "notes_on_the_results": {"notes": ["The free electrons' plasma energy is 3.13 eV (2.9 across c and 3.5 along c). The plasmon is given for light polarised along c, where the crystal conducts best. That polarisation's ε₁ first rises through zero at 0.51 eV, but with an ε₂ of 20 that is too damped to count as a plasmon. The lowest zero that is sharp, or has little loss, is the plasmon at 13.24 eV.", "Up to 8 eV, the mean ε₂ of the transitions between bands has a local peak of 27 at 1.8 eV. For light polarised along c, the ε₂ of the transitions between bands is already over 1 at 0.3 eV, the lowest energy that is looked at, so no onset is given. A clear window, in which it stays under 1 just above the plasmon, is looked for only where the plasmon lies under 5 eV.", "At 633 nm, depending on the polarisation, it reflects 52% across c and 59% along c, a contrast of 6 points by the unrounded values.", "The absorption of a small sphere of it in water has no strong, clear peak between 0.5 and 5 eV, but rises to 50 μm² per μm³ by 5 eV. The sphere's plasmon needs ε₁ near −3.5 and a small ε₂.", "From 2.00 eV to 2.70 eV, ε₁ is negative for one polarisation and positive for another, and that is the widest of several such stretches. But to count as hyperbolic it has to be larger in size than ε₂ in both, and no such range is 0.05 eV wide. Within that stretch it comes nearest at 2.24 eV, where ε is 3.9 + 19i across c and −3.7 + 19i along c."]}, "run_times": {"this_property": ["r²SCAN single point with independent-particle optics (6 atoms, 700 k-points, 87 bands, k·p interpolation between the k-points): 50 s on 4 vCPUs (AMD EPYC)."]}}